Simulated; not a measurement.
{"formula": "CaCo2N2", "space_group": "I4/mcm", "property": "Bader charges", "method": {"name": "r²SCAN, with Bader's analysis of the density", "program": "our DFT code", "known_error": "In our tests on over 100 crystals, our DFT code's and VASP's mean charges of an element differed by 0.01 e in the median, and by about 0.3 e at most, in perchlorates, where our DFT code's match a calculation with all the electrons."}, "notes": ["A Bader charge is not an oxidation state: in a salt it's usually smaller, and in an alloy it also counts how the atoms share the space.", "Our own script averages the atoms' charges, and gives any maximum of the density on a bond between two like atoms of a non-metal or metalloid to those atoms.", "Electrons between the atoms, as in an electride, count as an atom's unless the density has a maximum there.", "The remaining notes are on the crystal's structure and ground state.", "r²SCAN puts the magnetic metals Cr, Fe and Co too low in energy beside many of their compounds, so this crystal's energy above the hull may be too high."], "caution": "The crystal's structure or ground state is in some doubt; see the notes after the results.", "values": {"mean_charges_e": {"Ca": 1.48, "Co": 0.55, "N": -1.29}, "mean_basin_volumes_Å3": {"Ca": 13.7, "Co": 13.9, "N": 13.5}}, "structure": {"cell": {"a": 5.97, "c": 7.693}, "sites": [["Ca", "4a", 0, 0, 0.25], ["Co", "8h", 0.1331, 0.6331, 0], ["N", "8h", 0.3362, 0.8362, 0]], "relaxed_in": "r²SCAN", "starting_structure": "a calculated one from the Open Quantum Materials Database"}, "ground_state": {"method": "r²SCAN", "program": "our DFT code", "energy_above_hull_meV_per_atom": 129, "magnetic_order": "none"}, "notes_on_the_results": {"notes": ["The remaining notes are on the crystal's structure and ground state.", "The ground state's bands, in r²SCAN, touch or overlap only slightly, and that functional can close a real gap."]}, "run_times": {"this_property": ["Our DFT code, r²SCAN single point with Bader charges (10 atoms, 9×9×9 k-mesh): 39 s on 4 vCPUs (Intel Xeon)."]}}